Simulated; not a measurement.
{"stack_from_the_bottom_up": "MoSi2(110) | about 3 O atoms per nm² | MoSi2(110)", "subject": "The electrical resistance and the adhesion of a join that holds foreign atoms, such as an etch, a precursor or the air leaves, as at the floor of a via in a chip's wiring.", "series": ["Conductors on both sides of about 3 O atoms per nm² (what changes is the conductor)", "O between two crystals of MoSi2(110) (what changes is its amount)", "About 3 foreign atoms per nm² between two crystals of MoSi2(110) (what changes is their element)"], "method": {"structure": "Plane-wave PAW r²SCAN in our DFT code, at 0 K, with a smooth cutoff centred on 540 eV and no spin–orbit coupling. The slab has 122 atoms and 71 Å², with vacuum beyond it and a dipole correction. Its crystals share one plane lattice, at which each bulk was relaxed along the normal. Each lead's outer planes keep that bulk's spacing, and the upper ones move as one block. The rest was relaxed with 12 k-points in the plane and 0.2 eV of Gaussian smearing, without spin.", "search": "The learned potentials PET-MAD-XS and PET-MAD proposed forms, in 1,035 relaxations and short anneals. Those varied each crystal's translation and twin, the foreign atoms' places, those of a compound's unlike atoms, and the number of each lead's atoms at its face (by whole formula units), which come from or go to its bulk. 3 of 4 independent searches ended within 0.01 J/m² of PET-MAD's lowest. r²SCAN relaxed 12 forms, and the lowest that kept both leads' crystals whole is given, whose start PET-MAD had put 0.13 J/m² over its own. The faces, their orientation and the repeat were chosen, and the foreign atoms were kept at the join and from forming a gas's molecules, so their loss wasn't tried.", "resistance": "Landauer transmission at zero bias between two semi-infinite perfect crystals, from plane-wave PAW DFT in our DFT code, in r²SCAN, PBEsol and LAK (the meta-GGA of Lebeda, Aschebrock and Kümmel), all on one structure. The junction's potential comes from a slab of 242 atoms, with about 15 Å or more of each crystal, k-points that span 38 Å or more, a Gaussian smearing of 0.1 eV and no search for lower electronic states. Each crystal's potential comes from a bulk run of its own. The plane waves fade out smoothly around 540 eV in r²SCAN, 510 eV in PBEsol and 570 eV in LAK. The conductance per area, G, is averaged over the electrons' energies at 300 K, with the atoms at rest, and is summed over 74 inequivalent k-points in r²SCAN, on a fixed mesh of 12×12. With G₁ and G₂ the perfect crystals' ballistic conductances, the specific resistance is 1/G − (1/G₁ + 1/G₂)/2, a formula that takes the arriving electrons' directions to be randomised. 1 fΩ m² is 10⁻¹⁵ Ω m².", "adhesion": "The work of separation is the least that was found for a cut at the join, with the foreign atoms free to take any place on either face, so a fast crack may need more. The leads' atoms only relax after each such move, though that can rebuild a face. None comes from or goes to the bulk on parting, so the faces keep any vacancies of the join. The potentials relaxed 701 partings, and r²SCAN their best 6. Those came from two independent searches, whose works agreed within 0.01 J/m². They tried other places for the foreign atoms only in cuts that ran among them or within about a plane of the nearest, though then from any depth, and only relaxed the other cuts. Each half keeps the stack's plane lattice, and was shaken and relaxed by r²SCAN, with no other search for reconstructions. The energies are single points with 28 k-points and 0.15 eV of smearing, extrapolated to none, each with a search for lower electronic states, which tries other magnetic orders in r²SCAN only. PBEsol and RPBE use r²SCAN's structures, scaled evenly to their own mean volume of the two leads."}, "checks_and_errors": {"resistance": "This method missed its lab check. On sharp joins of 27 pairs of elemental metals, the main method differed from the resistances measured in cold, mostly sputtered multilayers by a factor of 1.8 on average, with 16 too high, and several off by over threefold. A magnet counted by a quarter of the sum of its two spins' resistances. Without the 4 pairs that mix most in those samples the mean factor was 1.6. Where two pairs' measurements differ by over 75%, it ordered them rightly 83% of the time. Through a layer of h-BN it was many orders of magnitude under the one measurement, whose transferred sheet may not have been in clean contact. We found no usable measurement for a conducting liner, a residue or a compound's join. As a second code, SIESTA with TBtrans repeated 88 of our smaller junctions in PBEsol, on the same structures and by the same formula. Of those, 53 had a liner or residue, and 81 were drawn at random. It gave no result on 2 more. It hadn't finished 2 more. Our DFT code's whole resistance differed from SIESTA's by a median 1.9%, and by at most 17%.", "adhesion": "Works of adhesion missed our lab check, on 12 similar pairs, nearly all with Cu. Clean cells at 0 K differed from the measurements, most of which were made hot, by 99% of their size on average (10 too high).", "our_tests_of_these_stacks": "In 12 stacks, longer leads with refined k-points moved the resistance by under 4%, but by 9% through graphene. In eight, denser k-points moved the work by under 1%. The structure is far less sure. Nearly tied forms have differed twofold in resistance. In ten such joins a repeat of 1.6 to 2 times the area, with nearly the same amount, changed the resistance by a median 11% and by up to 33%. It changed the work by a median 11% and by up to 43%, except that the weakest join's doubled. Those changes include any misses of the searches. In 12 drawn at random, a search of twice the effort from another seed ended over 0.01 J/m² lower twice and higher twice, by up to 0.09 J/m² (about 4% of a typical work). ", "limits": "A join with foreign atoms is in the lowest form that was found with the conductors' faces free to rearrange, and not as a process would leave it. Leads of one conductor are aligned or twinned, so their clean join has no ordinary grain boundary and little or no resistance, whereas two conductors' has its own. The repeat is too small for wide islands. Semilocal functionals can make an oxide or a halide conduct too well."}, "layers_in_r²SCAN": {"lower MoSi2": {"crystal": "C11b", "surface_cells": 4, "principal_strains_in_the_plane_percent": [0.0, 0.0], "strain_along_the_normal_percent": 0.0}, "O": {"atoms": {"O": 2}, "atoms_per_nm2": 2.8, "range_of_their_heights_A": 0.54}, "upper MoSi2": {"crystal": "C11b", "surface_cells": 4, "principal_strains_in_the_plane_percent": [0.0, 0.0], "strain_along_the_normal_percent": 0.0, "least_angle_between_its_closest_rows_and_those_of_the_crystal_below_deg": 0}, "the_conductor's_atoms_at_the_join_beyond_two_perfect_faces": 0}, "resistance": {"by_method": {"r²SCAN": {"specific_resistance_fOhm_m2": 2.56, "conductance_per_fOhm_m2": 0.08716, "perfect_crystal's_ballistic_conductance_per_fOhm_m2": 0.112, "percent_of_channels_reflected": 22.4, "change_in_the_resistance_on_every_other_k_point_percent": 0.5}, "PBEsol": {"specific_resistance_fOhm_m2": 2.57, "conductance_per_fOhm_m2": 0.09238, "perfect_crystal's_ballistic_conductance_per_fOhm_m2": 0.121, "percent_of_channels_reflected": 23.7, "program's_estimate_of_the_k_sum's_error_in_the_conductance_percent": 1.0}, "LAK": {"specific_resistance_fOhm_m2": 3.1, "conductance_per_fOhm_m2": 0.07872, "perfect_crystal's_ballistic_conductance_per_fOhm_m2": 0.104, "percent_of_channels_reflected": 24.4, "program's_estimate_of_the_k_sum's_error_in_the_conductance_percent": 0.8}}, "range_across_methods_as_percent_of_their_mean": 19.7, "what_it_adds_to_a_via_of_10_by_10_nm_in_r²SCAN_ohm": 25.6}, "adhesion": {"the weakest cut": {"work_of_separation_J_m2": {"r²SCAN": 2.78, "PBEsol": 3.14, "RPBE": 2.3}, "O_atoms_on_each_half": {"lower": 1, "upper": 1}, "outer_layers_of_each_relaxed_half_ending_at_its_face": {"lower": "8 Si + 4 Mo / 8 Si + 4 Mo / 1 O", "upper": "8 Si + 4 Mo / 8 Si + 4 Mo / 1 O"}, "work_functions_of_the_parted_faces_in_r²SCAN_eV": {"lower half": 4.28, "upper half": 4.27}}}, "other_low_forms": [{"r²SCAN_energy_over_the_given_form_J_m2": 0.139, "the_conductor's_atoms_at_the_join_beyond_two_perfect_faces": -3, "r²SCAN_specific_resistance_fOhm_m2": 17.5, "doubts": ["Some of these results are doubtful; see the notes after them."], "notes_on_the_results": {"doubts": ["In r²SCAN: a crystal has few channels. "]}}], "with_copper_for_comparison": {"Cu(111) | about 3 O atoms per nm² | Cu(111)": {"specific_resistance_fOhm_m2": {"r²SCAN": 0.345, "PBEsol": 0.337, "LAK": 0.352}, "work_of_separation_J_m2": {"r²SCAN": 2.54, "PBEsol": 2.65, "RPBE": 1.66}}}, "bonds_and_charges_in_r²SCAN": {"O": {"its_atoms": {"O": {"atoms": 2, "mean_bader_charge_e": -1.7}}, "their_neighbours": {"O-O": {"shortest_A": 2.34}, "O-Si": {"shortest_A": 1.69, "within_2.12_A": {"for_each_atom": 2.5, "mean_A": 1.8}}, "O-Mo": {"shortest_A": 2.0, "within_2.53_A": {"for_each_atom": 1.5, "mean_A": 2.06}}}, "the_leads'_atoms_that_it_touches_beyond_that_range": {"Si": {"atoms": 5, "mean_bader_charge_e": 0.5}, "Mo": {"atoms": 2, "mean_bader_charge_e": 0.34}}}, "the leads' deeper relaxed planes": {"lower MoSi2": {"Si": {"atoms": 16, "mean_bader_charge_e": -0.08}, "Mo": {"atoms": 8, "mean_bader_charge_e": 0.16}}, "upper MoSi2": {"Mo": {"atoms": 8, "mean_bader_charge_e": 0.16}, "Si": {"atoms": 16, "mean_bader_charge_e": -0.08}}}, "net_bader_charge_e_per_nm2": {"O": -4.8}}, "notes": ["From the bottom up, the repeat's layers of atoms around the O are 8 Si + 4 Mo / 8 Si + 4 Mo / 1 O / 1 O / 8 Si + 4 Mo / 8 Si + 4 Mo, with 2.3, 1.2, 0.5, 0.6 and 2.3 Å between their mean heights. The plane there that the fewest bonds between the leads' atoms cross has 80% as many as in the lower crystal, counting a bond as fading from 2.68 to 3.0 Å.", "In r²SCAN, PBEsol and LAK: a crystal has few channels. "], "structure": {"about": "The relaxed slab. Its first 24 atoms and its next 24 are perfect crystal, which the lower and the upper lead continue.", "cell_A": [[9.0348, 0.0, 0.0], [4.4962, 7.8366, 0.0], [0.0, 0.0, 34.0]], "atoms_A": [["Si", 2.268, 1.314, 8.764], ["Si", 9.034, 5.232, 8.764], ["Si", 6.786, 1.314, 8.764], ["Si", 4.517, 5.232, 8.764], ["Si", 9.014, 2.604, 8.764], ["Si", 6.745, 6.523, 8.764], ["Si", 4.497, 2.604, 8.764], ["Si", 11.262, 6.523, 8.764], ["Mo", 0.0, 0.0, 8.764], ["Mo", 6.765, 3.918, 8.764], ["Mo", 4.517, 0.0, 8.764], ["Mo", 2.248, 3.918, 8.764], ["Si", 10.169, 3.273, 6.5], ["Si", 7.899, 7.191, 6.5], ["Si", 5.651, 3.273, 6.5], ["Si", 12.417, 7.191, 6.5], ["Si", 7.88, 4.564, 6.5], ["Si", 1.114, 0.645, 6.5], ["Si", 3.362, 4.564, 6.5], ["Si", 5.632, 0.645, 6.5], ["Mo", 7.9, 1.959, 6.5], ["Mo", 5.631, 5.877, 6.5], ["Mo", 3.383, 1.959, 6.5], ["Mo", 10.148, 5.877, 6.5], ["Mo", 10.34, 5.706, 24.74], ["Mo", 3.574, 1.788, 24.74], ["Mo", 5.823, 5.706, 24.74], ["Mo", 8.092, 1.788, 24.74], ["Si", 5.823, 0.474, 24.74], ["Si", 3.554, 4.392, 24.74], ["Si", 1.306, 0.474, 24.74], ["Si", 8.071, 4.392, 24.74], ["Si", 12.608, 7.02, 24.74], ["Si", 5.843, 3.102, 24.74], ["Si", 8.091, 7.02, 24.74], ["Si", 10.36, 3.102, 24.74], ["Mo", 2.44, 3.747, 27.004], ["Mo", 9.205, 7.665, 27.004], ["Mo", 6.957, 3.747, 27.004], ["Mo", 4.688, 7.665, 27.004], ["Si", 11.454, 6.351, 27.004], ["Si", 4.689, 2.433, 27.004], ["Si", 6.937, 6.351, 27.004], ["Si", 9.206, 2.433, 27.004], ["Si", 4.708, 5.061, 27.004], ["Si", 6.978, 1.142, 27.004], ["Si", 9.226, 5.061, 27.004], ["Si", 2.46, 1.142, 27.004], ["Si", 9.191, 2.443, 17.917], ["Si", 7.94, 7.241, 15.484], ["Si", 5.558, 3.232, 15.444], ["Si", 12.416, 7.163, 15.571], ["Si", 10.216, 3.219, 15.615], ["Si", 1.136, 0.612, 15.573], ["Si", 3.362, 4.547, 15.545], ["Si", 5.67, 0.639, 15.615], ["Mo", 7.907, 1.949, 15.611], ["Mo", 5.523, 5.924, 15.42], ["Mo", 3.381, 1.915, 15.537], ["Mo", 10.142, 5.838, 15.607], ["Si", 9.044, 5.246, 13.282], ["Si", 2.261, 1.306, 13.294], ["Si", 4.49, 5.235, 13.274], ["Si", 6.796, 1.314, 13.315], ["Si", 6.754, 6.526, 13.274], ["Si", 9.015, 2.601, 13.313], ["Si", 11.259, 6.52, 13.3], ["Si", 4.483, 2.6, 13.25], ["Mo", 6.779, 3.925, 13.319], ["Mo", 9.029, 0.021, 13.287], ["Mo", 2.236, 3.909, 13.293], ["Mo", 4.542, 0.005, 13.286], ["Si", 7.901, 7.193, 11.024], ["Si", 10.163, 3.27, 11.028], ["Si", 12.416, 7.193, 11.031], ["Si", 5.655, 3.275, 11.02], ["Si", 1.112, 0.648, 11.029], ["Si", 7.88, 4.563, 11.027], ["Si", 5.641, 0.648, 11.022], ["Si", 3.358, 4.565, 11.023], ["Mo", 5.631, 5.875, 11.027], ["Mo", 7.898, 1.966, 11.028], ["Mo", 10.149, 5.877, 11.028], ["Mo", 3.384, 1.959, 11.026], ["Mo", 2.343, 3.796, 17.894], ["Mo", 7.138, 3.67, 18.168], ["Mo", 4.627, 7.695, 17.872], ["Si", 9.259, 5.057, 18.036], ["Si", 4.432, 2.317, 17.944], ["Si", 6.913, 6.463, 18.001], ["Si", 4.458, 5.17, 17.816], ["Si", 8.016, 4.492, 15.532], ["Si", 2.314, 1.184, 17.833], ["Mo", 3.557, 1.794, 20.19], ["Mo", 10.35, 5.735, 20.229], ["Mo", 8.113, 1.75, 20.255], ["Mo", 5.801, 5.719, 20.152], ["Si", 3.557, 4.398, 20.16], ["Si", 5.82, 0.477, 20.223], ["Si", 8.098, 4.415, 20.285], ["Si", 1.289, 0.475, 20.192], ["Si", 5.858, 3.082, 20.225], ["Si", 12.598, 7.026, 20.197], ["Si", 10.356, 3.108, 20.212], ["Si", 8.091, 7.022, 20.236], ["Mo", 9.199, 7.67, 22.475], ["Mo", 2.443, 3.749, 22.47], ["Mo", 4.696, 7.652, 22.48], ["Mo", 6.952, 3.754, 22.481], ["Si", 4.686, 2.435, 22.471], ["Si", 11.464, 6.355, 22.483], ["Si", 9.212, 2.429, 22.479], ["Si", 6.928, 6.352, 22.474], ["Si", 6.98, 1.139, 22.479], ["Si", 4.703, 5.057, 22.467], ["Si", 2.452, 1.142, 22.48], ["Si", 9.233, 5.063, 22.495], ["O", 5.332, 3.597, 17.305], ["O", 6.957, 5.194, 16.765], ["Si", 11.339, 6.442, 17.889], ["Si", 6.932, 1.194, 17.955], ["Mo", 9.113, 7.706, 17.898]]}, "run_times": ["r²SCAN relaxation of a bulk crystal, in our DFT code (3 atoms): 22 s on 16 vCPUs (AMD EPYC).", "r²SCAN relaxation of the bulk crystals on their common plane lattice, in our DFT code (3 atoms): 32 s on 16 vCPUs (AMD EPYC).", "search for the stack's forms with the learned potentials PET-MAD-XS and PET-MAD, 4 runs (119 atoms): 1,821 to 3,525 s each on 16 vCPUs (AMD EPYC, Intel Xeon).", "r²SCAN relaxation of the stack, in our DFT code, 12 runs (119 to 122 atoms): 16 to 28 s each on one H200.", "r²SCAN single point of a strained bulk crystal, in our DFT code (3 atoms): 44 s on 16 vCPUs (AMD EPYC).", "r²SCAN single point, in our DFT code, 2 runs (119 to 122 atoms): 47 to 56 s each on one H100.", "search for the weakest cut with the learned potentials PET-MAD-XS and PET-MAD, 2 runs (122 atoms): 332 to 452 s each on 16 vCPUs (AMD EPYC).", "r²SCAN relaxation of one of the parted halves, in our DFT code, 11 runs (60 to 62 atoms): 9 to 13 s each on one H200.", "r²SCAN relaxation of one of the parted halves, in our DFT code (60 atoms): 10 s on one H100.", "r²SCAN single point, in our DFT code, 2 runs (61 atoms): 28 to 61 s each on one H200.", "PBEsol relaxation of a bulk crystal, in our DFT code (3 atoms): 27 s on 16 vCPUs (AMD EPYC).", "PBEsol single point, in our DFT code, 3 runs (61 to 122 atoms): 19 to 25 s each on one H200.", "RPBE relaxation of a bulk crystal, in our DFT code (3 atoms): 27 s on 16 vCPUs (AMD EPYC).", "RPBE single point, in our DFT code, 3 runs (61 to 122 atoms): 17 to 29 s each on one H200.", "r²SCAN transmission in our DFT code, 2 runs (239 to 242 atoms): 93 to 100 s each on one H100.", "PBEsol transmission in our DFT code, 2 runs (242 atoms): 84 to 298 s each on one H200.", "LAK transmission in our DFT code, 2 runs (242 atoms): 104 to 449 s each on one H200."]}